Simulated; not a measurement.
{"formula": "Ca2Au7", "space_group": "Cmcm", "property": "optical response and colour of a metal", "method": {"name": "r²SCAN", "program": "dft", "known_error": "In our tests on 21 metals, its reflectance near 633 nm missed the measured one by 4 percentage points in the median, but by 19 to 28 in copper, TiN and AuAl₂, and in an earlier test by 38 in VN."}, "notes": ["The spectrum is that of independent particles, without local fields or spin–orbit coupling. The free electrons' damping isn't calculated, but taken as 0.1 eV. The transitions between bands are smeared by 0.1 eV, and their lifetimes, which would smooth peaks and dips, are left out.", "A reflectance is a flat surface's at normal incidence, and the colour is that of its mirror reflection in daylight. They and ε are means over polarisations. The film is free-standing and has that mean ε, and the sunlight is AM1.5G. The sphere is far smaller than the wavelength, and a value for a range is a mean over photon energy.", "r²SCAN puts the filled d bands of Au too high, so any transitions from them begin too low, in a true metal by some tenths of an eV.", "The lowest plasmon is taken as the first energy at which ε₁ rises through zero with an ε₂ under 2, or under 5 if that zero is sharp."], "values": {"unscreened_plasma_energy_of_free_electrons_eV": 4.27, "least_unscreened_plasma_energy_over_polarisations_eV": 4.18, "polarisation_of_plasmon_and_onset": "none, as they are those of the mean ε", "lowest_plasmon_eV": null, "interband_onset_eV": null, "reflectance_percent": {"450 nm": 51, "550 nm": 63, "633 nm": 69, "650 nm": 70}, "permittivity_at_633_nm": {"ε1": -12, "ε2": 14}, "interband_ε2": {"0.5 eV": 104, "0.75 eV": 72, "1 eV": 34, "1.25 eV": 25, "1.5 eV": 23, "2 eV": 13, "3 eV": 7.2, "5 eV": 4.7}, "plasmonic_quality_−ε1/ε2_at_633_nm": 0.89, "colour_CIELAB": {"L*": 83, "a*": 2, "b*": 11, "C*": 11}, "sunlight_absorbed_by_an_opaque_piece_percent": 33, "daylight_through_a_10_nm_film_percent": 36, "width_of_hyperbolic_range_eV": 0.0, "absorption_of_a_small_sphere_in_water_um2_per_um3": {"400 to 700 nm": 26, "700 to 1350 nm": 4.6}, "mean_interband_ε2_from_800_to_2500_nm": 47}, "structure": {"cell": {"a": 9.384, "b": 5.513, "c": 14}, "sites": [["Ca", "8f", 0, 0.1852, 0.1136], ["Au", "4c", 0, 0.6728, 0.25], ["Au", "8g", 0.248, 0.9276, 0.25], ["Au", "16h", 0.1589, 0.3175, 0.573]], "relaxed_in": "r²SCAN", "starting_structure": "a calculated one from the Open Quantum Materials Database"}, "ground_state": {"method": "r²SCAN", "program": "dft", "energy_above_hull_meV_per_atom": 0, "magnetic_order": "none"}, "notes_on_the_results": {"notes": ["The free electrons' plasma energy is 4.27 eV (4.3 along a, 4.2 along b and 4.3 along c). The mean ε₁ first rises through zero at 8.18 eV, but with an ε₂ of 2.4 that is too damped to count as a plasmon. With such a loss a zero counts only if its width is under a fifth of its energy, and this one's width is 4.49 eV. The mean ε has no plasmon up to 23 eV.", "The mean ε₂ of the transitions between bands is already over 1 at 0.3 eV, the lowest energy that is looked at, so no onset is given.", "At 633 nm, depending on the polarisation, it reflects 68% along a, 69% along b and 71% along c, a contrast of 3 points.", "The absorption of a small sphere of it in water has no strong, clear peak between 0.5 and 5 eV, but rises to 80 μm² per μm³ by 5 eV. The sphere's plasmon needs ε₁ near −3.5 and a small ε₂.", "From 5.17 eV to 5.83 eV, ε₁ is negative for one polarisation and positive for another, and that is the widest of several such stretches. But to count as hyperbolic it has to be larger in size than ε₂ in both, and no such range is 0.05 eV wide. Within that stretch it comes nearest at 5.44 eV, where ε is 0.21 + 4.9i along a, 0.06 + 4.9i along b and −0.57 + 4.5i along c."]}, "run_times": {"this_property": ["r²SCAN single point with independent-particle optics (18 atoms, 192 k-points, 48-point k-mesh for the optics, 278 bands, k·p interpolation between the k-points): 92 s on 16 vCPUs (Intel Xeon)."]}}